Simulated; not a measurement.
{"formula": "Sc2MgGa2", "space_group": "P4/mbm", "property": "optical response and colour of a metal", "method": {"name": "r²SCAN", "program": "dft", "known_error": "In our tests on 21 metals, its reflectance near 633 nm missed the measured one by 4 percentage points in the median, but by 19 to 28 in copper, TiN and AuAl₂, and in an earlier test by 38 in VN."}, "notes": ["The spectrum is that of independent particles, without local fields or spin–orbit coupling. The free electrons' damping isn't calculated, but taken as 0.1 eV. The transitions between bands are smeared by 0.1 eV, and their lifetimes, which would smooth peaks and dips, are left out.", "A reflectance is a flat surface's at normal incidence, and the colour is that of its mirror reflection in daylight. They and ε are means over polarisations. The film is free-standing and has that mean ε, and the sunlight is AM1.5G. The sphere is far smaller than the wavelength, and a value for a range is a mean over photon energy.", "The lowest plasmon is taken as the first energy at which ε₁ rises through zero with an ε₂ under 2, or under 5 if that zero is sharp. The strongest peak of energy loss can lie far higher. Over 8 eV ε₁ often grazes zero, so the plasmon can be many eV wide, and another zero could have counted. Its energy hasn't been tested against measurement."], "values": {"unscreened_plasma_energy_of_free_electrons_eV": 3.49, "least_unscreened_plasma_energy_over_polarisations_eV": 3.06, "polarisation_of_plasmon_and_onset": "along c", "lowest_plasmon_eV": 13.91, "interband_onset_eV": null, "reflectance_percent": {"450 nm": 48, "550 nm": 54, "633 nm": 55, "650 nm": 55}, "permittivity_at_633_nm": {"ε1": -5.7, "ε2": 17}, "interband_ε2": {"0.5 eV": 75, "0.75 eV": 45, "1 eV": 21, "1.25 eV": 21, "1.5 eV": 21, "2 eV": 16, "3 eV": 9.7, "5 eV": 11}, "plasmonic_quality_−ε1/ε2_at_633_nm": 0.33, "colour_CIELAB": {"L*": 78, "a*": 1, "b*": 6, "C*": 7}, "sunlight_absorbed_by_an_opaque_piece_percent": 42, "daylight_through_a_10_nm_film_percent": 34, "width_of_hyperbolic_range_eV": 0.0, "absorption_of_a_small_sphere_in_water_um2_per_um3": {"400 to 700 nm": 22, "700 to 1350 nm": 7.0}, "mean_interband_ε2_from_800_to_2500_nm": 34}, "structure": {"cell": {"a": 7.171, "c": 3.865}, "sites": [["Sc", "4g", 0.1741, 0.6741, 0], ["Mg", "2b", 0, 0, 0.5], ["Ga", "4h", 0.3761, 0.8761, 0.5]], "relaxed_in": "r²SCAN", "starting_structure": "a measured one from the Crystallography Open Database"}, "ground_state": {"method": "r²SCAN", "program": "dft", "energy_above_hull_meV_per_atom": 0, "magnetic_order": "none"}, "notes_on_the_results": {"notes": ["The free electrons' plasma energy is 3.49 eV (3.1 across c and 4.2 along c). The plasmon is given for light polarised along c, where the crystal conducts best. That polarisation's ε₁ first rises through zero at 1.86 eV, but with an ε₂ of 8.5 that is too damped to count as a plasmon. The lowest zero that is sharp, or has little loss, is the plasmon at 13.91 eV.", "Up to 8 eV, the mean ε₂ of the transitions between bands has a local peak of 11 at 5.0 eV. For light polarised along c, the ε₂ of the transitions between bands is already over 1 at 0.3 eV, the lowest energy that is looked at, so no onset is given. A clear window, in which it stays under 1 just above the plasmon, is looked for only where the plasmon lies under 5 eV.", "At 633 nm, by axis, ε is −9.5 + 21i across c and 1.9 + 8.8i along c. Depending on the polarisation, it reflects 64% across c and 36% along c, a contrast of 28 points.", "The absorption of a small sphere of it in water has no strong, clear peak between 0.5 and 5 eV, but rises to 46 μm² per μm³ by 5 eV. The sphere's plasmon needs ε₁ near −3.5 and a small ε₂.", "From 1.86 eV to 2.92 eV, ε₁ is negative for one polarisation and positive for another, and that is the widest of several such stretches. But to count as hyperbolic it has to be larger in size than ε₂ in both, and no such range is 0.05 eV wide. Within that stretch it comes nearest at 2.68 eV, where ε is −4.2 + 8.3i across c and 8.0 + 13i along c."]}, "run_times": {"this_property": ["r²SCAN single point with independent-particle optics (10 atoms, 300 k-points, 78 empty bands): 24 min on 4 vCPUs (AMD EPYC)."]}}